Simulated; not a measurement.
{"formula": "Sr2FeGaO5", "space_group": "Cmc2_1", "property": "band gap and magnetic moments under pressure", "method": {"name": "r²SCAN+U (U = 2.5 eV on Fe), from cells of slightly less and more volume with the shape and atoms relaxed, at 0 K", "program": "dft", "known_error": "In our tests of r²SCAN on nine mostly stiff crystals without moments, the gap's dE/d ln V was on average 1.0 eV from the measured one and its dE/dP 7 meV per GPa, though a soft crystal's error per GPa can be many times that, and those tests say nothing of a magnet's slopes."}, "notes": ["The remaining notes are on the crystal's structure and ground state.", "In our tests on oxides, the gap in r²SCAN with a U missed measured ones by 0.5 eV on average, and was about as often too wide as too narrow.", "r²SCAN+U can choose the wrong magnetic order, or give one to a crystal that really has none."], "caution": "Some of these results are doubtful; see the notes after them.", "structure": {"cell": {"a": 3.233, "b": 14.272, "c": 10.26}, "sites": [["Sr", "4a", 0, 0.1103, 0], ["Sr", "4a", 0, 0.1336, 0.3745], ["Fe", "4a", 0, 0.2206, 0.6579], ["Ga", "4a", 0, 0.4431, 0.2305], ["O", "4a", 0, 0.0518, 0.6397], ["O", "4a", 0, 0.2866, 0.0359], ["O", "4a", 0, 0.3159, 0.29], ["O", "4a", 0, 0.3504, 0.6803], ["O", "4a", 0, 0.4995, 0.8883]], "relaxed_in": "r²SCAN+U (U = 2.5 eV on Fe)", "starting_structure": "a calculated one from the Alexandria database"}, "values": {"gap_slope_with_pressure_meV_per_GPa": -1.9, "gap_slope_with_log_volume_eV": 0.2, "least_direct_gap_slope_with_log_volume_eV": 0.2, "log_moment_slope_with_log_volume": 0.04, "hydrostatic_bulk_modulus_GPa": 101}, "ground_state": {"method": "r²SCAN+U", "program": "dft", "energy_above_hull_meV_per_atom": 74, "band_gap_eV": 2.64, "magnetic_order": "antiferromagnetic"}, "notes_on_the_results": {"notes": ["With 2% less and more volume (steps of 0.02 in ln V), and the shape and atoms relaxed, in the same magnetic order, the pressure changes by +2.11 and −1.91 GPa, which is a bulk modulus of 101 GPa. Each 1% of volume changes a by 0.21%, b by 0.38% and c by 0.41%.", "The r²SCAN+U gap changes by −7 meV when squeezed and by +1 meV when stretched, so dE/d ln V is 0.20 eV and dE/dP is −1.9 meV per GPa. The two sides differ, so that slope is rough.", "The gap stays direct, so the least direct gap has nearly the same slope.", "The integral of the spin density's size, which is 0.53 μB per atom, changes by −0.09% when squeezed and by +0.08% when stretched, so d ln m/d ln V is 0.04.", "A slope of under 1 eV in the volume is within the method's error, so even its sign is unsure."]}, "run_times": {"this_property": ["r²SCAN+U relaxation in a fixed cell, 9 runs (36 atoms, 90 k-points, spin-polarised): from 86 s (3 steps) to 2.5 min (6 steps) on 16 vCPUs (AMD EPYC), summing to 17 min.", "r²SCAN+U single point with band energies, 3 runs (36 atoms, 90 k-points, bands at 29 k-points, spin-polarised): 69 to 83 s each on 16 vCPUs (AMD EPYC), summing to 3.7 min.", "Together these used 5.6 vCPU-hours."]}}